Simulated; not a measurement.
{"step": "Pt(MeCp)* → Pt* + (MeCp)*", "abbreviations": {"MeCp": "methylcyclopentadienyl, C6H7"}, "face": "PtSi(011)", "about": "Part of a network of reactions for the thermal atomic layer deposition of PtSi on itself. The slab was cut from the crystal at rev-vdW-DF2's lattice (a = 5.657, b = 3.626, c = 5.967 Å), and is 8.2 Å thick, with its lowest 50% of atoms held and Si outermost. In rev-vdW-DF2 it had the lowest surface energy of 37 endings of 9 low-index faces that aren't polar, each in its smallest cell, at chemical potentials midway between those of the film's equilibria with its two neighbouring solids. In rev-vdW-DF2's tests of this slab with Cl, CO and an adatom, a finer k-mesh than the energies' moved an energy of adsorption by up to 0.02 eV (1.4%), and more held layers by 0.11 eV (9.7%), where the percentages are of those energies' mean size.", "method": "Plane-wave PAW DFT in our DFT code. rev-vdW-DF2 made the structures and vibrations, from starts that learned potentials proposed, and r²SCAN+rVV10, optB88-vdW and RPBE are single points on those structures. optB88-vdW is close kin to rev-vdW-DF2, so their agreement shows little, and RPBE has no dispersion, so it binds large fragments too weakly. A star marks what is adsorbed. Each fragment is alone in its cell on a clean face, where a film that grows is crowded and rough. Energies are electronic, with no zero-point energy unless they say so. The slab is Pt48Si48, with its lowest 48 atoms held, in a cell of 1.58 nm² by 25 Å, with a dipole correction. Its k-mesh is 2×2 shifted for structures and 2×2 shifted for energies, which are extrapolated from a Gaussian smearing of 0.2 eV. Each energy had a search for lower electronic states. rev-vdW-DF2's also tested for a magnet, and the other methods have spin only where it found one. Wavenumbers are with the slab held still, so by the reduced mass the stretch of a bond to one of its atoms is too low, by up to about half where that atom is much the lighter. Reactants and products are each at their lowest found, and apart, from runs that aren't among those timed here. Atoms count as bonded within 1.22 times the sum of their covalent radii plus 0.1 Å, and hollows of different stacking aren't told apart.", "search": "The learned potential PET-MAD began 32 scans, and refined the lowest, which it also tried at 24 other places. Another learned potential climbed from 32 copies of the lowest tops. DFT tried 1 of the lowest paths, and a lower one may exist. Moves between sites and conformers are taken to be faster than the step. One calculator jumped between all these structures, which is the likely cause of any warning on its trajectory's energy.", "known_errors": ["Against 15 barriers of small molecules on Ru, Rh, Ir and NiAl, derived from measurements (three are those of functionals that match molecular beams, one of them RPBE), the mean absolute error was 0.41 eV (46% of the mean size) in rev-vdW-DF2, 0.50 (55%) in r²SCAN+rVV10, 0.35 (39%) in optB88-vdW and 0.16 (18%) in RPBE. On average rev-vdW-DF2 put the 7 from the gas 0.56 eV (77%) too low, the 5 splittings on the surface 0.29 eV (31%) too low and the 3 recombinations 0.28 eV (22%) too high. In rev-vdW-DF2, 29 differences between them of over 0.2 eV (0.87 on average) were 58% off, and 86% had the right sign. So rev-vdW-DF2 missed our pass mark (0.2 eV and 25%, with differences under 50% off and 85% right in sign). RPBE met it. Trends between faces are barely tested. No measured case had a halogen, a precursor or a large ligand, or was on Mo or a silicide.", "In all 26 whole reactions that were checked against tabulated enthalpies (of metal halides, carbonyls and RuO₄), all four methods put the way from the gaseous precursor to the film too far uphill, by a mean 1.6 to 1.9 eV a molecule (47% to 57% of the mean size). Their spread doesn't show this error, and how it's shared among the steps is unknown.", "A random 162 steps were searched again on PET-MAD alone, about three times as hard and from another seed. In rev-vdW-DF2 its top was over 0.1 eV lower (about 14% of a typical barrier) in 24, and that much higher in 11. Only 10 of the lower ones were converged saddles that lead to the products, and those were at most 0.5 eV lower.", "As a test of the program alone, VASP made r²SCAN+rVV10 single points on the same structures for 1099 steps of smaller fragments without spin. Its barriers differed from our DFT code's by a mean 0.004 eV (0.6% of their mean size), and by at most 0.03."], "outcome": "The top is a saddle that was converged on DFT's forces, with a negative curvature along its mode. DFT relaxations from its two sides gave the structures before and after it. Those could stop at 0.05 eV/Å, so either may be a shelf and no true minimum. The saddle's mode hardly changes the reacting Pt–C distance, so it's mainly another motion, such as a turn, a slide or an approach to the slab.", "top_above_the_reactants_eV": {"rev-vdW-DF2": 0.61, "r²SCAN+rVV10": 0.62, "optB88-vdW": 0.59, "RPBE": 0.74, "range": "0.15 eV, 23% of their mean size (0.03 eV without RPBE)"}, "reaction_energy_eV": {"rev-vdW-DF2": 0.35, "r²SCAN+rVV10": 0.36, "optB88-vdW": 0.35, "RPBE": 0.35, "range": "0.01 eV, 3% of their mean size (0.01 eV without RPBE)", "signs": "agree"}, "rates": {"about": "By transition-state theory, at kT/h over the highest in free energy of the top and the two sides, with no tunnelling, diffusion or count of equivalent paths. Where two fragments meet, a constant is per site, and is to be multiplied by both coverages. The adsorbate's atoms vibrate harmonically on a rigid slab, with imaginary modes and those under 50 cm⁻¹ raised to that, which understates the entropy of what is loosely bound.", "°C": [200, 300, 400], "forward": {"rev-vdW-DF2_zero_point_change_to_the_top_eV": -0.04, "rev-vdW-DF2_prefactor_over_the_top_at_300_°C_per_s": "4.9e+12", "log10_rate_constant_per_s": {"rev-vdW-DF2": [6.6, 7.7, 8.5], "r²SCAN+rVV10": [6.4, 7.6, 8.4], "optB88-vdW": [6.8, 7.8, 8.6], "RPBE": [5.2, 6.5, 7.5], "range": [1.6, 1.3, 1.1], "range_without_RPBE": [0.4, 0.2, 0.2]}}, "backward": {"rev-vdW-DF2_zero_point_change_to_the_top_eV": -0.03, "rev-vdW-DF2_prefactor_over_the_top_at_300_°C_per_s": "1.2e+13", "log10_rate_constant_per_s": {"rev-vdW-DF2": [10.6, 11.1, 11.4], "r²SCAN+rVV10": [10.5, 11.0, 11.4], "optB88-vdW": [10.8, 11.3, 11.6], "RPBE": [9.2, 9.9, 10.4], "range": [1.6, 1.4, 1.2], "range_without_RPBE": [0.3, 0.3, 0.2]}}}, "in_rev-vdW-DF2": {"apart": {"Pt(MeCp)*": "Pt to 4 Pt and 2 Si; C to 1 Si", "Pt*": "Pt to 4 Pt and 2 Si", "(MeCp)*": "C to 1 Si (×2); C to 1 Pt"}, "along_the_path": {"before": {"eV_against_the_top_on_the_structures_mesh": -0.12, "parting_Pt1–C13_Å": 2.38, "bonded": "Pt to 4 Pt and 2 Si; C to 1 Si"}, "top": {"eV_against_the_top_on_the_structures_mesh": 0.0, "parting_Pt1–C13_Å": 2.57, "bonded": "Pt to 4 Pt and 2 Si; C to 1 Si (×2)"}, "after": {"eV_against_the_top_on_the_structures_mesh": -0.37, "parting_Pt1–C13_Å": 3.5, "bonded": "Pt to 4 Pt and 2 Si; C to 1 Si (×2); C to 1 Pt"}}, "at_the_top": {"bonds_to_the_slab_Å": {"Pt1–Si(s)": [2.29, 2.43], "Pt1–Pt(s)": [2.78, 2.89, 2.91, 2.95], "C7–Si(s)": [2.07], "C11–Si(s)": [2.35]}, "own_bonds_Å": {"C2–C6": 1.48, "C6–C7": 1.49, "C7–C9": 1.46, "C9–C11": 1.4, "C6–C13": 1.38, "C11–C13": 1.48}, "bader_charge_e": -1.1, "bader_charges_e": {"Pt1": -0.72, "C2": 0.02, "C6": 0.0, "C7": -0.45, "C9": -0.05, "C11": -0.19, "C13": -0.08}, "work_function_eV": {"clean": 5.07, "with_it": 4.3}, "d_band_centre_of_the_bonded_atoms_when_clean_eV": -3.4, "largest_move_of_a_slab_atom_Å": 0.29, "wavenumbers_cm-1": "88i 61 71 101 105 121 127 140 188 249 320 339 551 603 609 714 739 794 818 858 906 947 977 984 1005 1053 1153 1186 1270 1316 1360 1386 1406 1415 1508 2899 2954 2991 3010 3029 3076 3120", "structure_Å": "Pt1 0.00 0.00 0.51; C2 -1.36 -2.64 2.56; H3 -1.58 -3.36 3.36; H4 -1.75 -1.65 2.83; H5 -1.92 -2.99 1.67; C6 0.10 -2.61 2.28; C7 0.87 -3.83 1.93; H8 0.58 -4.78 2.41; C9 2.27 -3.43 2.04; H10 3.12 -4.11 2.03; C11 2.34 -2.03 2.15; H12 3.23 -1.48 2.48; C13 0.96 -1.53 2.33; H14 0.73 -0.55 2.75; Si(s) -0.05 -0.01 -1.91; Pt(s) 0.84 -2.21 -1.26; Pt(s) 0.23 2.34 -1.20; Pt(s) 2.36 0.28 -0.94; Pt(s) -2.10 -1.26 -1.02; Si(s) -1.96 1.12 0.18; Si(s) 0.63 -4.35 -0.06; Si(s) 3.01 -1.91 -0.11"}}, "run_times": ["a search for a fragment's poses with the learned potential PET-MAD (110 atoms): 807 s on 16 vCPUs (AMD EPYC).", "a search for a step's saddles with the learned potential PET-MAD (110 atoms): 2,545 s on 16 vCPUs (AMD EPYC).", "rev-vdW-DF2 search for a saddle and its ends in our DFT code, with the learned potential PET-MAD choosing the steps (110 atoms): 761 s on 16 vCPUs (AMD EPYC).", "rev-vdW-DF2 relaxation of a slab in our DFT code (96 atoms): 43 s on 16 vCPUs (AMD EPYC).", "rev-vdW-DF2 single point on a slab in our DFT code, with a search for lower electronic states, 3 runs (96 to 110 atoms): 25 to 295 s each on 16 vCPUs (AMD EPYC).", "r²SCAN+rVV10 single point on a slab in our DFT code, with a search for lower electronic states, 2 runs (96 to 110 atoms): 137 to 595 s each on 16 vCPUs (AMD EPYC, Intel Xeon).", "optB88-vdW single point on a slab in our DFT code, with a search for lower electronic states, 2 runs (96 to 110 atoms): 42 to 69 s each on 16 vCPUs (AMD EPYC, Intel Xeon).", "RPBE single point on a slab in our DFT code, with a search for lower electronic states, 2 runs (96 to 110 atoms): 25 to 235 s each on 16 vCPUs (AMD EPYC, Intel Xeon).", "searches for saddles and their ends with a learned potential, and not DFT (110 atoms): 19 s on one shared H100.", "rev-vdW-DF2 force constants of an adsorbate by finite differences in our DFT code, 3 runs (110 atoms): 573 to 652 s each on 16 vCPUs (AMD EPYC)."]}